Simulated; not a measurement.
{"formula": "FeAgSn4", "space_group": "I4/mcm", "property": "magnetic ground state among collinear orders", "method": {"name": "r²SCAN", "program": "dft", "known_error": "On metals of V to Ni other than oxides and halides in our tests, it told rightly whether a magnet has a net moment or is an antiferromagnet in 82 of 96, made strong magnets' net moments 14% too large on average, and gave moments to 13 of 22 that have no magnetic order. Its competing phases and elements may have used any of our builds. Put on one zero, their energies agreed within 0.13 meV per atom in nine of ten, but about one magnetic run in fifty ended in another state."}, "notes": ["The moments are spins alone, and a site's is that within a sphere whose radius is about 0.4 of its atom's shortest bond.", "The values with spin–orbit coupling rest on a further run, with no atom moved and the spins started along c. All the others leave it out.", "r²SCAN puts the magnetic metals Cr, Fe and Co too low in energy beside many of their compounds, so one that has been made can seem unstable, most of all where that element is among its competing phases. r²SCAN puts grey tin, the reference for Sn, about 0.1 eV per atom too far below white tin, the metal (against the real difference in Mehl et al., arXiv:2010.07168). So a metal's formation energy can be about 0.1 eV too high for each Sn atom, as our fit to measured intermetallics also finds, with a wide scatter. That changes its energy above the hull only where elemental Sn is a competing phase.", "Plain r²SCAN's moments in the antiferromagnetic metals that we tested were about right where the measured ones are large, but 1 to 2 μB too high where those are about 2 μB or less. Plain r²SCAN also gives moments, small or large, to many metals that have no magnetic order."], "caution": "Some of these results are doubtful; see the notes after them.", "structure": {"cell": {"a": 6.677, "c": 11.676}, "sites": [["Fe", "4a", 0, 0, 0.25], ["Ag", "4c", 0, 0, 0], ["Sn", "16l", 0.1587, 0.6587, 0.1398]], "relaxed_in": "r²SCAN", "starting_structure": "a calculated one from the Alexandria database"}, "values": {"magnetic_order": "antiferromagnetic", "kind_of_order_is_decided_in_this_method": true, "net_moment_μB_per_formula_unit": 0.0, "site_moments_μB": {"Fe": [2.52, -2.52]}, "with_spin_orbit": {"sizes_of_spin_moments_μB": {"Fe": 2.54}}, "without_it_on_the_same_k_points": {"sizes_of_spin_moments_μB": {"Fe": 2.54}}, "list_of_orders": [{"order": "the ground state's order (spins opposed in all of the Fe–Fe pairs at 4.71 Å and none at 5.89 Å)", "energy_meV_per_magnetic_atom": -114}, {"order": "spins opposed in all of the Fe–Fe pairs at 4.71 Å and all at 5.89 Å", "energy_meV_per_magnetic_atom": -112}, {"order": "spins opposed in half of the Fe–Fe pairs at 4.71 Å and all at 5.89 Å", "energy_meV_per_magnetic_atom": -63}, {"order": "spins opposed in half of the Fe–Fe pairs at 4.71 Å and half at 5.89 Å", "energy_meV_per_magnetic_atom": -57}, {"order": "parallel spins", "energy_meV_per_magnetic_atom": 0}]}, "ground_state": {"method": "r²SCAN", "program": "dft", "energy_above_hull_meV_per_atom": 176}, "notes_on_the_results": {"notes": ["By their coarse meshes of k-points, the list's energies can be several meV off.", "Spins are opposed in all of the Fe–Fe pairs at 4.72 Å and in none at 5.84 Å. The spins form alternating (100) layers, 3.3 Å apart.", "This is the lowest state found from eight collinear starts. The list's distances and energies, per Fe, are from rougher runs with fewer k-points, on the structure relaxed from parallel spins. With the two compared states relaxed and with the full k-points, this state lies 132 meV per Fe below parallel spins. The list leaves out further states, from −53 up."]}}